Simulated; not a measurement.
{"formula": "Ba4B2ON4", "space_group": "Cmce", "property": "point defect", "of": {"defect": "N vacancy"}, "method": {"name": "DD-RSH-CAM supercell at one k-point, with the atoms held where r²SCAN left them after a search in PBEsol, and corrected for its size", "program": "VASP 6.6.1, with our DFT code for the band gap and the permittivities, and pydefect 0.10.1 for the correction", "known_error": "Seven anion vacancies' levels were 0.2 eV from measured ones on average."}, "notes": ["Charges from +3 to −3 were calculated, in a supercell of 66 atoms whose images lie 10.3 Å apart. There, at one mean-value k-point, away from Γ, VASP relaxed twelve defect structures with PBEsol, and then, with r²SCAN, the best at each charge that the defect held. A relaxation stops, often at its first step in the second functional, once it is predicted to gain under 4 meV more in the first or 8 meV in the second, and that gain is counted. One that runs out of steps may have up to 50 meV left. The size correction (after Kumagai and Oba) uses a static permittivity of 16.3 to 18.0 by axis.", "Each charge's spin was chosen at a k-point that splits degenerate levels, and in PBEsol unless another came close there, so a higher one may be the true one.", "The remaining notes are on the crystal's structure and ground state.", "The gap in r²SCAN is typically 20 to 30% too narrow, by our tests."], "caution": "Some of these results are doubtful; see the notes after them.", "structure": {"cell": {"a": 15.813, "b": 7.295, "c": 7.323}, "sites": [["Ba", "8d", 0.1741, 0, 0], ["Ba", "8f", 0, 0.1936, 0.3065], ["B", "8d", 0.3623, 0, 0], ["O", "4a", 0, 0, 0], ["N", "16g", 0.1342, 0.13, 0.6289]], "relaxed_in": "r²SCAN", "starting_structure": "a measured one from the Crystallography Open Database"}, "values": {"host_band_gap_eV": 4.9, "stable_charges": [1, 0, -1, -2, -3], "further_charges_may_be_stable": true, "transition_levels": [{"charges": "+1/0", "above_valence_band_eV": 3.78, "below_conduction_band_eV": 1.12}, {"charges": "0/-1", "above_valence_band_eV": 4.08, "below_conduction_band_eV": 0.82}, {"charges": "-1/-2", "above_valence_band_eV": 4.36, "below_conduction_band_eV": 0.54}, {"charges": "-2/-3", "above_valence_band_eV": 4.84, "below_conduction_band_eV": 0.06}]}, "ground_state": {"method": "r²SCAN", "program": "our DFT code", "energy_above_hull_meV_per_atom": 0, "magnetic_order": "none"}, "notes_on_the_results": {"notes": ["VASP then ran DD-RSH-CAM on five of the defect's structures and on the perfect cell, with the atoms held. Those are the states that were stable in r²SCAN or might become so, and the hybrid hasn't tested any other charge. The valence-band top is the perfect cell's highest level, moved by r²SCAN's step from its k-point to the true top, and the gap of 4.9 eV is DD-RSH-CAM's by our DFT code. DD-RSH-CAM's share of exact exchange falls from 100% at short range to 24% at long range, which is the inverse of the crystal's electronic permittivity, and is half way between at 0.4 Å.", "As the Fermi level rises through the gap, the defect's charge goes from +1 to 0, then −1, then −2, then −3. (+1/0) lies 3.78 eV above the valence-band top and 1.12 eV below the conduction-band bottom. (0/−1) lies 4.08 eV above the valence-band top and 0.82 eV below the conduction-band bottom. (−1/−2) lies 4.36 eV above the valence-band top and 0.54 eV below the conduction-band bottom. (−2/−3) lies 4.84 eV above the valence-band top and 0.06 eV below the conduction-band bottom.", "Counting from the valence-band top, the study from r²SCAN's energies, in HSE06's gap of 4.0 eV, has (+1/0) at 3.17 eV; (0/−1) at 3.44 eV; (−1/−2) at 3.71 eV. That puts (+1/0) 0.84 eV, (0/−1) 0.56 eV and (−1/−2) 0.29 eV below HSE06's conduction-band bottom.", "At a charge of +1, its nearest B (at first 1.34 Å away) moves about 0.3 Å inwards. At a charge of 0, with one unpaired electron and 67% of the atoms' spin on one N, four Ba and one B, its nearest B (at first 1.34 Å away) moves about 0.15 Å outwards. At a charge of −1, with two unpaired electrons and 75% of the atoms' spin on six Ba, one N and one B, its nearest B (at first 1.34 Å away) moves about 0.05 Å inwards. At a charge of −2, with one unpaired electron and 68% of the atoms' spin on seven Ba, its nearest B (at first 1.34 Å away) moves about 0.1 Å outwards. At a charge of −3, its nearest B (at first 1.34 Å away) moves by under 0.05 Å on average.", "That near the conduction-band bottom, and at so high a charge, (−2/−3) may not lie in the gap at all, given the error of the correction for the cell's size.", "The study in r²SCAN has these doubts, which the hybrid hasn't tested. With the Fermi level at the valence-band top, O on N's site and a distant vacancy of O together cost 4.0 eV less, so there this vacancy may turn into such a pair.", "In the study in r²SCAN, the last electron at a charge of −2 and −3 is bound hardly more deeply, if at all, than one that traps itself in the perfect crystal, which gains at least 0.18 eV with its self-interaction avoided. So it may belong or pass to the host, and those charges may not be stable. In our tests on nine oxides of Zn, Cd or main-group metals, DD-RSH-CAM's gap was always wider than the measured one, by 0.7 eV on average. So this gap may be too wide, and levels may lie nearer one edge or both than is given."]}, "run_times": {"this_property": ["Our DFT code, r²SCAN DFPT permittivity and Born charges with their ground state (22 atoms, 36 k-points, further k-points of its own for the field's response): 16 s on 16 vCPUs (AMD EPYC).", "Our DFT code, RPA@r²SCAN dielectric matrix at one q-point with its ground state (22 atoms, 4 k-points, 1,762 empty bands, 150 eV screening cutoff): 59 s on 16 vCPUs (AMD EPYC).", "Our DFT code, DD-RSH-CAM single point (22 atoms, 3×3×3 k-mesh): 2.1 min on 16 vCPUs (Intel Xeon).", "Our DFT code, DD-RSH-CAM's screened stand-in single point with band energies (22 atoms, 3×3×3 k-mesh, bands at 2 k-points): 75 s on 16 vCPUs (AMD EPYC).", "Our DFT code, r²SCAN single point (22 atoms, 36 k-points): 8 s on 4 vCPUs (AMD EPYC).", "Our DFT code, HSE06 single point with band energies, 2 runs (22 atoms, 3×3×3 k-mesh): 55 s (bands at 1 k-point) and 2.9 min (bands at 2 k-points) on 16 vCPUs.", "Our DFT code, r²SCAN single point with band energies (22 atoms, 48 k-points, bands at 4 k-points): 15 s on 4 vCPUs (AMD EPYC).", "Our DFT code, r²SCAN DFPT Γ-point phonons, permittivity and Born charges with their ground state (22 atoms, 36 k-points, further k-points of its own for the field's response): 55 s on 16 vCPUs (AMD EPYC).", "pydefect, finite-size charge corrections, 17 runs: 1 to 3 s each on 4 vCPUs, summing to 36 s.", "Its runs, timed or not, include those on the perfect crystal, and the semilocal search for the defect's structures."]}}